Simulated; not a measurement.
{"formula": "W2Se3S", "space_group": "P-6m2", "property": "Seebeck coefficient against doping and temperature", "of": {"carriers": "electrons"}, "method": {"name": "Boltzmann equation at a constant relaxation time, on HSE06's bands with spin–orbit coupling, as our own script fitted them to its levels and r²SCAN's", "program": "The DFT code and BoltzTraP2 26.3.1", "known_error": "In our tests on 16 doped crystals with gaps under 1 eV in r²SCAN, it missed 66 measured coefficients by 20 μV/K in the median, and nine in ten by under 70."}, "notes": ["BoltzTraP2 interpolated the bands from 53 k-points that symmetry leaves distinct, and misses further points near the edges by about 4 meV.", "Each mass is that of one parabolic band with as many electrons and the same conductivity or Seebeck coefficient. Those are of the electrons alone, and count the undoped crystal's own among them.", "While one sign of carrier conducts, the coefficient depends on how the relaxation time changes with energy, and not on its length. The second set of values has scattering in proportion to the density of states, which in doped crystals missed measurements by more, nearly always falling short, and sometimes had the wrong sign.", "The highest power factor is sought among the dopings of 10¹⁷ to 10²¹ per cm³ that give the coefficient the carriers' own sign, and leave the Fermi level within 0.5 eV of the gap.", "Doping only moves the Fermi level in the static crystal's bands, which is crude at 10²¹ per cm³. Phonon drag and polarons are left out, and whether the crystal can be so doped or so heated isn't calculated."], "caution": "Some of these results are doubtful; see the notes after them.", "values": {"net_doping_per_cm3": [1e+18, 1e+19, 1e+20, 1e+21], "seebeck_coefficient_microvolt_per_K": {"300 K": [-420, -226, -58, null], "600 K": [-488, -291, -104, null], "900 K": [-338, -327, -139, null]}, "seebeck_coefficient_with_scattering_by_density_of_states_microvolt_per_K": {"300 K": [-390, -203, -49, null], "600 K": [-469, -274, -90, null], "900 K": [-433, -309, -118, null]}, "seebeck_coefficient_by_axis_microvolt_per_K": {"a": {"300 K": [-420, -226, -58, null], "600 K": [-488, -291, -104, null], "900 K": [-343, -327, -139, null]}, "c": {"300 K": [-432, -243, -155, null], "600 K": [596, -916, -779, null], "900 K": [742, -327, -702, null]}}, "conductivity_over_relaxation_time_1e18_per_ohm_m_s": {"300 K": [0.076, 0.74, 6.6, null], "600 K": [0.07, 0.69, 6.3, null], "900 K": [0.1, 0.65, 6.0, null]}, "conductivity_over_relaxation_time_by_axis_1e18_per_ohm_m_s": {"a": {"300 K": [0.11, 1.1, 9.9, null], "600 K": [0.1, 1.0, 9.5, null], "900 K": [0.15, 0.97, 9.0, null]}, "c": {"300 K": [3e-07, 2.9e-06, 4.8e-05, null], "600 K": [4.7e-06, 1.6e-05, 0.00042, null], "900 K": [0.0015, 0.00057, 0.0076, null]}}, "undoped_seebeck_coefficient_microvolt_per_K": {"600 K": -146, "900 K": -101}, "undoped_seebeck_coefficient_with_scattering_by_density_of_states_microvolt_per_K": {"600 K": -498, "900 K": -370}, "undoped_seebeck_coefficient_by_axis_microvolt_per_K": {"a": {"600 K": -157, "900 K": -113}, "c": {"600 K": 953, "900 K": 729}}, "undoped_conductivity_over_relaxation_time_1e18_per_ohm_m_s": {"600 K": 0.0037, "900 K": 0.072}, "undoped_conductivity_over_relaxation_time_by_axis_1e18_per_ohm_m_s": {"a": {"600 K": 0.0055, "900 K": 0.11}, "c": {"600 K": 0.00011, "900 K": 0.0029}}, "undoped_carriers_of_each_sign_per_cm3": {"600 K": 3.3e+16, "900 K": 6.9e+17}, "fermi_level_above_the_conduction_band_bottom_eV": {"300 K": [-0.07, 0.0, 0.13, null], "600 K": [-0.18, -0.06, 0.12, null], "900 K": [-0.29, -0.13, 0.1, null]}, "conductivity_mass_in_electron_masses": {"300 K": [0.37, 0.38, 0.43, null], "600 K": [0.41, 0.41, 0.45, null], "900 K": [0.43, 0.44, 0.47, null]}, "seebeck_mass_in_electron_masses": {"300 K": [0.57, 0.56, 0.42, null], "600 K": [0.48, 0.48, 0.41, null], "900 K": [0.44, 0.43, 0.39, null]}, "highest_power_factor_over_relaxation_time_1e10_W_per_m_K2_s": {"300 K": 4.2, "600 K": 8.2, "900 K": 12}, "doping_at_that_power_factor_per_cm3": {"300 K": 2e+19, "600 K": 4e+19, "900 K": 7e+19}, "seebeck_coefficient_at_that_power_factor_microvolt_per_K": {"300 K": -164, "600 K": -169, "900 K": -169}, "gap_of_these_bands_eV": 0.77}, "structure": {"cell": {"a": 3.265, "c": 25.983}, "sites": [["W", "1a", 0, 0, 0], ["W", "1b", 0, 0, 0.5], ["W", "2h", "1/3", "2/3", 0.2543], ["Se", "2g", 0, 0, 0.1897], ["Se", "2g", 0, 0, 0.3188], ["Se", "2h", "1/3", "2/3", 0.0646], ["S", "2h", "1/3", "2/3", 0.441]], "relaxed_in": "r²SCAN+rVV10", "starting_structure": "a calculated one from the Alexandria database"}, "ground_state": {"method": "r²SCAN+rVV10", "program": "dft", "energy_above_hull_meV_per_atom": 10, "magnetic_order": "none"}, "notes_on_the_results": {"notes": ["The bands are r²SCAN's, corrected by a fit to HSE06's own levels at 35 k-points. Near the edges the fit misses a point that is left out of it by about 1 meV, on average.", "The bands have a gap of 0.77 eV, against a gap of 0.54 eV in r²SCAN with spin–orbit coupling. HSE06 was made self-consistent on a thin k-mesh, which can widen a narrow gap by about 0.05 eV.", "Within 0.3 eV of their bottom, the conduction bands have minima at H (2 valleys, with one spin) and at K (2 valleys, with one spin, 0.02 eV higher). Valleys with a barrier of under 15 meV between them count as one. Where the coupling parts the spins, a valley that is named for a point may lie beside it.", "The undoped crystal's own electrons and holes change the coefficient by 10 μV/K or more up to 10¹⁸ per cm³ at 900 K, and the second set's often at heavier doping and lower temperature too. Those values hang on the gap, and on giving electrons and holes the same relaxation time.", "The undoped values hang on the gap, and the coefficient above all on the assumption that electrons and holes have the same relaxation time. At 600 K they hold only for a perfect crystal, since a real one's defects can outnumber so few carriers. At 300 K the gap is too wide for the sums to give them.", "A null Seebeck coefficient at one doping is where the Fermi level would lie over 0.5 eV beyond the gap, which wasn't calculated.", "The values without an axis are for grains of all orientations side by side. It can conduct under 5% as well along c as it does at best, so the coefficient there is of little use, and a few carriers of the other sign can set it.", "The remaining notes are on the crystal's structure and ground state.", "At its size, the gap in r²SCAN+rVV10 is typically 20 to 40% too narrow, by our tests, and can be under half the real one."]}, "run_times": {"this_property": ["r²SCAN single point, 2 runs (12 atoms): 10 s (49 k-points) and 23 s (288 k-points) on 4 vCPUs (AMD EPYC).", "r²SCAN single point with band energies (12 atoms, 200 k-points, bands at 79 k-points): 15 s on 16 vCPUs (AMD EPYC).", "r²SCAN single point with band energies (12 atoms, 200 k-points, bands at 25 k-points): 16 s on 4 vCPUs (AMD EPYC).", "r²SCAN+SOC single point with band energies, 4 runs (12 atoms, 162 k-points): from 26 s (bands at 5 k-points) to 54 s (bands at 38 k-points) on 16 vCPUs (AMD EPYC), summing to 2.5 min.", "Gaussian-process model of a hybrid's correction to the bands, 3 runs: 2 s each on 4 vCPUs (AMD EPYC), summing to 6 s.", "HSE06+SOC single point with band energies, 4 runs (12 atoms, 25 k-points, light settings): from 1.9 min (bands at 6 k-points) to 2.1 min (bands at 9 k-points) on 32 vCPUs (AMD EPYC), summing to 8.1 min.", "BoltzTraP2, band interpolation and Boltzmann transport (12 atoms, 16 bands, 53 irreducible k-points): 7 s on 4 vCPUs (AMD EPYC).", "BoltzTraP2, band interpolation and search for valleys (12 atoms, 16 bands, 53 irreducible k-points): 7 s on 4 vCPUs (AMD EPYC).", "Together these used 5.1 vCPU-hours."]}}